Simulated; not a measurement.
{"formula": "RbLiZnCl4", "space_group": "P2_1/m", "property": "orbital make-up of the electronic states", "method": {"name": "r²SCAN+rVV10, with Löwdin's projections of the states", "program": "our DFT code", "known_error": "In our tests on 61 crystals, our DFT code and VASP agreed within 0.05 eV on a centre and 1 point on a share nine times in ten, but another choice of orbitals often changes a share by 10 to 60% of itself, and typically moves a centre by 0.1 eV, or by 0.3 for an early metal's d and 0.7 for a metal's p."}, "notes": ["Our DFT code projects the states on free atoms' orbitals, made orthogonal by Löwdin's method, and our own script averages over energy, so counts and shares are approximate.", "A shell's centre is the mean energy of the middle 80% of its filled states, over all its element's atoms, and its marks are the means around their 10% and 90% points. Its count includes its share of the bonds, so a formally empty shell has one too.", "In our tests against measurement (in arXiv:1505.05245 and arXiv:2007.11150), r²SCAN put the d states of Zn and Cd 1.6 to 3.2 eV too high.", "Energies are from the valence-band top, and states are counted down to −17 eV. A shell may have gaps between its marks, so its centre is a mean and needn't be a level. Weight in a distant band can pull a mark far out, and the centre too.", "The shares of the highest filled and the lowest empty state are means over any states that are degenerate with them. Those within 0.3 eV can differ, since a flatter band nearby can outweigh that state.", "These states are calculated without spin–orbit coupling, which would split Rb 4p.", "The remaining notes are on the crystal's structure and ground state.", "The gap of a halide in r²SCAN+rVV10 is typically 25 to 35% too narrow, by our tests."], "caution": "Some of these results are doubtful; see the notes after them.", "values": {"filled_shells": {"Rb 4p": {"electrons_per_atom": 6.0, "centre_eV": -8.92, "lower_mark_eV": -9.0, "upper_mark_eV": -8.9}, "Zn 3d": {"electrons_per_atom": 10.0, "centre_eV": -5.12, "lower_mark_eV": -5.3, "upper_mark_eV": -3.8}, "Cl 3p": {"electrons_per_atom": 5.7, "centre_eV": -1.51, "lower_mark_eV": -3.4, "upper_mark_eV": -0.6}}, "shares_within_0.3_eV_of_the_valence_band_top_percent": {"Cl 3p": 97, "Zn 3d": 2, "the rest": 1}, "shares_within_0.3_eV_of_the_conduction_band_bottom_percent": {"Cl 3p": 11, "the rest": 89}, "shares_of_the_highest_filled_state_percent": {"Cl 3p": 97, "Zn 3d": 2}, "shares_of_the_lowest_empty_state_percent": {"Cl 3p": 9, "the rest": 91}}, "structure": {"cell": {"a": 5.914, "b": 6.899, "c": 9.285, "beta": 114.48}, "sites": [["Rb", "2e", 0.1392, 0.25, 0.4139], ["Li", "2e", 0.3742, 0.25, 1.006], ["Zn", "2e", 0.676, 0.25, 0.809], ["Cl", "2e", 0.0041, 0.25, 0.0411], ["Cl", "2e", 0.7527, 0.25, 0.5931], ["Cl", "4f", 0.4024, 0.0056, 0.7954]], "relaxed_in": "r²SCAN+rVV10", "starting_structure": "a calculated one from the Alexandria database"}, "ground_state": {"method": "r²SCAN+rVV10", "program": "our DFT code", "energy_above_hull_meV_per_atom": 26, "magnetic_order": "none"}, "notes_on_the_results": {"notes": ["The highest energy at which Rb 4p holds most of the states is −8.84 eV, and the next band begins 3.55 eV above that.", "The rest of the states lies in shells that aren't named, such as most elements' outer s, or in no orbital, as between the atoms. At the conduction-band bottom it is so large that the named shells are a poor description. Most metals' empty p shells aren't projected on, so their neighbours' counts and shares take in part of that weight.", "The remaining notes are on the crystal's structure and ground state.", "The crystal's relaxation moved far from the starting structure."]}, "run_times": {"this_property": ["Our DFT code, r²SCAN+rVV10 single point with density of states (14 atoms, 60 k-points, 560-point k-mesh for the density of states): 16 s on 16 vCPUs (AMD EPYC)."]}}